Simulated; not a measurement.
{"formula": "SrLa2TiN4", "space_group": "Cmcm", "property": "orbital make-up of the electronic states", "method": {"name": "r²SCAN, with Löwdin's projections of the states", "program": "our DFT code", "known_error": "In our tests on 61 crystals, our DFT code and VASP agreed within 0.05 eV on a centre and 1 point on a share nine times in ten, but another choice of orbitals often changes a share by 10 to 60% of itself, and typically moves a centre by 0.1 eV, or by 0.3 for an early metal's d and 0.7 for a metal's p."}, "notes": ["Our DFT code projects the states on free atoms' orbitals, made orthogonal by Löwdin's method, and our own script averages over energy, so counts and shares are approximate.", "A shell's centre is the mean energy of the middle 80% of its filled states, over all its element's atoms, and its marks are the means around their 10% and 90% points. Its count includes its share of the bonds, so a formally empty shell has one too.", "What a shell has below the lowest energy that is counted, as in the 2s bands of N, O and F, is left out, so its count can be short.", "Energies are from the valence-band top, and states are counted down to −12 eV. A shell may have gaps between its marks, so its centre is a mean and needn't be a level. Weight in a distant band can pull a mark far out, and the centre too.", "The shares of the highest filled and the lowest empty state are means over any states that are degenerate with them. Those within 0.3 eV can differ, since a flatter band nearby can outweigh that state.", "The rest of the states lies in shells that aren't named, such as most elements' outer s, or in no orbital, as between the atoms. Most metals' empty p shells aren't projected on, so their neighbours' counts and shares take in part of that weight.", "The empty d shell of Sr is projected on for the shares, and not for the counts.", "The d shells of Sr and La are wide enough to take in part of the neighbours' states, so their weight in the filled states can be too high.", "The f shell of La is empty in the free atom, so its count is mixed in from other states, and its weight in the filled states depends much on the projection.", "r²SCAN puts the empty f levels of La too low, so their share of the lowest empty states can be too high.", "The remaining notes are on the crystal's structure and ground state.", "The gap in r²SCAN is typically 20 to 30% too narrow, by our tests."], "structure": {"cell": {"a": 3.636, "b": 12.44, "c": 12.525}, "sites": [["Sr", "4c", 0, 0.1075, 0.25], ["La", "8f", 0, 0.3706, 0.0387], ["Ti", "4c", 0, 0.8288, 0.25], ["N", "4a", 0, 0, 0], ["N", "4c", 0, 0.4049, 0.25], ["N", "8f", 0, 0.2612, 0.6305]], "relaxed_in": "r²SCAN", "starting_structure": "a calculated one from the Alexandria database"}, "values": {"filled_shells": {"La 5d": {"electrons_per_atom": 1.5, "centre_eV": -1.86, "lower_mark_eV": -5.0, "upper_mark_eV": -0.7}, "La 4f": {"electrons_per_atom": 0.2, "centre_eV": -1.18, "lower_mark_eV": -3.9, "upper_mark_eV": -0.3}, "Ti 3d": {"electrons_per_atom": 2.3, "centre_eV": -2.23, "lower_mark_eV": -3.0, "upper_mark_eV": -1.2}, "N 2p": {"electrons_per_atom": 4.1, "centre_eV": -1.64, "lower_mark_eV": -2.8, "upper_mark_eV": -0.5}}, "shares_within_0.3_eV_of_the_valence_band_top_percent": {"N 2p": 75, "La 5d": 8, "Sr 4d": 3, "La 4f": 3, "Ti 3d": 2, "the rest": 9}, "shares_within_0.3_eV_of_the_conduction_band_bottom_percent": {"La 5d": 67, "Ti 3d": 12, "Sr 4d": 10, "N 2p": 5, "La 4f": 3, "the rest": 3}, "shares_of_the_highest_filled_state_percent": {"N 2p": 79, "La 5d": 5, "Sr 4d": 4, "La 4f": 3, "Ti 3d": 1, "the rest": 8}, "shares_of_the_lowest_empty_state_percent": {"La 5d": 77, "Sr 4d": 16, "N 2p": 2, "Ti 3d": 2, "La 4f": 1, "the rest": 3}}, "ground_state": {"method": "r²SCAN", "program": "our DFT code", "energy_above_hull_meV_per_atom": 99, "magnetic_order": "none"}, "run_times": {"this_property": ["Our DFT code, r²SCAN single point with density of states, 2 runs (16 atoms, 147 k-points, 1,280-point k-mesh for the density of states): 54 to 57 s each on 16 vCPUs (AMD EPYC).", "Of these, the runs added for the analysis of the shells (methods run: r²SCAN) used 15 vCPU-minutes.", "Of these, the runs added for the analysis of the band edges (methods run: r²SCAN) used 14 vCPU-minutes.", "A calculation may also rest on runs that weren't added for it."]}}